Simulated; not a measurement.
{"formula": "SrRh2O4", "space_group": "I4_1", "property": "relaxed structure and formation energy", "method": {"name": "r²SCAN", "program": "dft", "known_error": "On oxides and halides in our tests, it missed measured formation enthalpies by 0.07 eV per atom and volumes by 1% on average. Its competing phases and elements may have used any of our builds. Put on one zero, their energies agreed within 0.13 meV per atom in nine of ten, but about one magnetic run in fifty ended in another state."}, "notes": ["A learned potential took the relaxation's first steps, and DFT finished it. No distortion of lower symmetry was looked for, except any that an order of spins or orbitals brings, so the crystal may be unstable against one.", "The hull is built from a list of measured and predicted phases of these elements, in the same method. Most of those were relaxed by a learned potential and then loosely by DFT, which in a few left the potential's cell as it was.", "In our tests the cohesive energies of 22 transition metals missed by 0.4 eV per atom on average, and a compound carries its elements' errors in proportion.", "The states at the Fermi level are averaged over about 0.1 eV.", "A label such as O1 counts that element's sites, in the structure's order.", "The formation energy is relative to fcc Sr (ferromagnetic in r²SCAN, unlike the real metal; the moments lower that metal by about 8 meV per Sr atom), fcc Rh and O₂ molecules.", "Without a U, r²SCAN can turn an insulating oxide or halide with moments into a metal.", "The calculation leaves out spin–orbit coupling, which is strong on Rh, and can change or remove the moments, and with them the order and any gap.", "r²SCAN can give a metal moments that are too large, or that the real one lacks, and can choose the wrong order."], "caution": "Some of these results are doubtful; see the notes after them.", "values": {"formation_energy_eV_per_atom": -1.457, "energy_above_hull_meV_per_atom": 145, "cohesive_energy_eV_per_atom": 4.89, "band_gap_eV": 0.0, "states_at_fermi_level_per_eV_per_atom": 0.32, "unenhanced_sommerfeld_coefficient_mJ_per_K2_per_mol_of_atoms": 0.76, "density_g_per_cm3": 6.48, "volume_Å3_per_atom": 13.08, "magnetic_order": "ferromagnetic", "kind_of_order_is_decided_in_this_method": false, "net_moment_μB_per_formula_unit": 2.0, "dimensions_of_bonding": 3, "is_polar": true, "nearest_neighbours_Å": {"Rh–O": 1.94, "Sr–O": 2.46}, "neighbours": {"Sr": "8 O at 2.46 to 2.67 Å", "Rh": "4 O at 1.94 to 2.01 Å and 1 Rh at 2.55 Å [RhO₄ square, angles 87 to 93°]", "O1": "2 Rh at 1.95 and 2.01 Å (118° apart) and 2 Sr at 2.64 and 2.67 Å", "O2": "2 Rh at 1.94 and 1.96 Å (115° apart) and 2 Sr at 2.46 and 2.59 Å"}, "shortest_distances_of_other_pairs_Å": {"Sr–Rh": 3.46, "Sr–Sr": 3.94}, "lowest_mixture_of_other_formulas": [{"formula": "Sr6Rh5O15", "space_group": "R32", "share_of_atoms": 0.505, "formation_energy_eV_per_atom": -1.992, "structure_is_from": "the Materials Project"}, {"formula": "Sr3Rh16O32", "space_group": "P-1", "share_of_atoms": 0.446, "formation_energy_eV_per_atom": -1.254, "structure_is_from": "the Materials Project"}, {"formula": "Rh", "share_of_atoms": 0.049}], "energy_above_that_mixture_meV_per_atom": 109}, "structure": {"cell": {"a": 5.975, "c": 10.263}, "sites": [["Sr", "4a", 0, 0, 0], ["Rh", "8b", 0.0099, 0.7129, 0.6292], ["O", "8b", 0.1399, 0.2494, 0.8035], ["O", "8b", 0.1483, 0.7015, 0.4564]], "relaxed_in": "r²SCAN", "before_relaxation": {"source": "a calculated one from the Alexandria database", "space_group": "I4_1/a", "origin_choice": 2, "cell": {"a": 5.993, "c": 10.47}, "sites": [["Sr", "4a", 0, 0.25, 0.125], ["Rh", "8d", 0, 0, 0.5], ["O", "16f", 0.1528, 0.0284, 0.3329]]}}, "notes_on_the_results": {"notes": ["The crystal's relaxation began in space group I4_1/a with 14 atoms in the primitive cell, and didn't keep that symmetry.", "Through its 8 O, Sr shares edges with 4 Sr and 4 Rh, and corners with 8 Rh. Through its 4 O, Rh shares edges with 2 Sr, and corners with 4 Sr and 4 Rh (Rh–O–Rh 115 to 118°).", "The crystal lies 145 meV per atom above another structure of this formula, one built by analogy with a form of CaRh₂O₄, in space group Pnma. That structure has a formation energy of −1.602 eV per atom and 11.5 Å³ per atom, and is listed with 28 atoms in its primitive cell. On its own mesh of k-points, that structure's gap is 1.0 eV in r²SCAN (a full calculation, which looks between those k-points, may find it up to 1 eV narrower, or closed).", "The magnetic order is undecided, since an order that lay near or below parallel spins in rougher runs has no final run on this structure."]}, "run_times": {"relaxation_and_ground_state": ["The learned potential PET-MAD, first guess at the structure, which DFT may not use (14 atoms): 18 s on 4 vCPUs (AMD EPYC).", "r²SCAN single point, 4 runs (14 atoms): from 9 s (5×5×5 k-mesh, light settings) to 18 s (128 k-points, spin-polarised, light settings) on 4 vCPUs (AMD EPYC), summing to 58 s.", "r²SCAN single point, 14 runs (spin-polarised): from 7 s (14 atoms, 5×5×5 k-mesh, light settings) to 69 s (28 atoms, 288 k-points) on 16 vCPUs (AMD EPYC), summing to 5.4 min.", "r²SCAN relaxation, 4 runs (spin-polarised): from 28 s (14 atoms, 200 k-points, 10 steps) to 3.6 min (28 atoms, 135 k-points, 16 steps) on 16 vCPUs (AMD EPYC), summing to 7.3 min.", "r²SCAN relaxation, with its SCF unconverged (14 atoms, 200 k-points, spin-polarised): 2.9 min on 16 vCPUs (AMD EPYC).", "r²SCAN relaxation (14 atoms, 200 k-points, spin-polarised, 11 steps): 14 min on 32 vCPUs (AMD EPYC).", "r²SCAN single point, 5 runs (28 atoms, 288 k-points, spin-polarised): 2.6 to 4.3 min each on 16 vCPUs (Intel Xeon), summing to 17 min.", "r²SCAN single point (14 atoms, 480 k-points, spin-polarised): 3.3 min on 4 vCPUs (Intel Xeon).", "r²SCAN relaxation, 3 runs (28 atoms, 128 k-points, spin-polarised): from 2.2 min (9 steps) to 4.0 min (5 steps) on 16 vCPUs (Intel Xeon), summing to 9.7 min.", "r²SCAN single point with band energies (14 atoms, 480 k-points, bands at 330 k-points, spin-polarised): 1.9 min on 16 vCPUs (Intel Xeon).", "r²SCAN single point with band energies, 2 runs (14 atoms, 480 k-points, spin-polarised): 3.0 min (bands at 40 k-points) and 4.4 min (bands at 70 k-points) on 4 vCPUs (Intel Xeon).", "Together these used 20 vCPU-hours."]}}